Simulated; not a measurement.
{"formula": "AgGaSiS4", "space_group": "I-4", "property": "point defect", "of": {"defect": "Ni on Ga's site"}, "method": {"name": "DD-RSH-CAM supercell at one k-point, with the atoms held where r²SCAN left them after a search in PBEsol, and corrected for its size", "program": "VASP 6.6.1, with our DFT code for the band gap and the permittivities, and pydefect 0.10.1 for the correction", "known_error": "Only four levels of V to Ni in semiconductors were checked, which were 0.5 eV from measured ones on average and up to 1.2."}, "notes": ["Charges from +3 to −3 were calculated, in a supercell of 56 atoms whose images lie 11.5 Å apart. There, at one mean-value k-point, away from Γ, VASP relaxed 32 defect structures with PBEsol, and then, with r²SCAN, the best at each charge that the defect held. A relaxation stops, often at its first step in the second functional, once it is predicted to gain under 4 meV more in the first or 8 meV in the second, and that gain is counted. One that runs out of steps may have up to 50 meV left. The size correction (after Kumagai and Oba) uses a static permittivity of 8.1 to 8.2 by axis.", "Where Ni has a partly filled d or f shell, its levels are less sure, since its structures and spins come from semilocal functionals, and a hybrid too can misplace such a shell.", "Only the nearest neighbours are listed, so longer bonds may be left out.", "The remaining notes are on the crystal's structure and ground state.", "r²SCAN puts Cu's and Ag's filled d levels too high, so such a compound's gap is typically 0.6 to 1.1 eV too narrow, and can close."], "caution": "Some of these results are doubtful; see the notes after them.", "structure": {"cell": {"a": 5.735, "c": 9.425}, "sites": [["Ag", "2a", 0, 0, 0], ["Ga", "2b", 0, 0, 0.5], ["Si", "2c", 0, 0.5, 0.25], ["S", "8g", 0.2093, 0.253, 0.3617]], "relaxed_in": "r²SCAN", "starting_structure": "a calculated one from the Alexandria database"}, "values": {"host_band_gap_eV": 4.28, "stable_charges": [1, 0, -1], "transition_levels": [{"charges": "+1/0", "above_valence_band_eV": 0.23, "below_conduction_band_eV": 4.05}, {"charges": "0/-1", "above_valence_band_eV": 0.58, "below_conduction_band_eV": 3.69}]}, "ground_state": {"method": "r²SCAN", "program": "our DFT code", "energy_above_hull_meV_per_atom": 0, "magnetic_order": "none"}, "notes_on_the_results": {"notes": ["VASP then ran DD-RSH-CAM on eight of the defect's structures and on the perfect cell, with the atoms held. Those are the states that were stable in r²SCAN or might become so, with any other spin that lay lowest in PBEsol but that neither of the two could hold, and the hybrid hasn't tested any other charge. The valence-band top is the perfect cell's highest level, moved by r²SCAN's step from its k-point to the true top, and the gap of 4.3 eV is DD-RSH-CAM's by our DFT code. DD-RSH-CAM's share of exact exchange falls from 100% at short range to 18% at long range, which is the inverse of the crystal's electronic permittivity, and is half way between at 0.4 Å.", "As the Fermi level rises through the gap, the defect's charge goes from +1 to 0, then −1. (+1/0) lies 0.23 eV above the valence-band top and 4.05 eV below the conduction-band bottom. (0/−1) lies 0.58 eV above the valence-band top and 3.69 eV below the conduction-band bottom.", "Counting from the valence-band top, the study from r²SCAN's energies, in HSE06's gap of 3.6 eV, has (+1/0) at 0.44 eV; (0/−1) at 1.28 eV; (−1/−2) at 3.01 eV. That puts (+1/0) 3.12 eV, (0/−1) 2.27 eV and (−1/−2) 0.54 eV below HSE06's conduction-band bottom.", "At a charge of −1, with two unpaired electrons and 95% of the atoms' spin on one Ni, it has 4 S at 2.23 to 2.27 Å, where Ga had 4 S at 2.29 Å. At a charge of 0, with three unpaired electrons and 70% of the atoms' spin on one Ni, it has 4 S at 2.21 Å, where Ga had 4 S at 2.29 Å. At a charge of +1, with four unpaired electrons and 54% of the atoms' spin on one Ni, it has 4 S at 2.20 Å, where Ga had 4 S at 2.29 Å.", "At a charge of +2, DD-RSH-CAM leaves a force of 1.8 eV/Å, net of any in the perfect cell, on an atom of a localised state that misses being stable by 0.26 eV, so that state might gain up to some tenths of an eV by relaxing."]}, "run_times": {"this_property": ["Our DFT code, r²SCAN DFPT permittivity and Born charges with their ground state (7 atoms, 4×4×4 k-mesh, further k-points of its own for the field's response): 19 s on 4 vCPUs (AMD EPYC).", "Our DFT code, RPA@r²SCAN dielectric matrix at one q-point with its ground state (7 atoms, 4 k-points, 647 empty bands, 150 eV screening cutoff): 13 s on 16 vCPUs (AMD EPYC).", "Our DFT code, DD-RSH-CAM single point (7 atoms, 4×4×4 k-mesh): 15 s on 16 vCPUs (AMD EPYC).", "Our DFT code, DD-RSH-CAM's screened stand-in single point with band energies (7 atoms, 4×4×4 k-mesh, bands at 3 k-points): 40 s on 16 vCPUs (Intel Xeon).", "Our DFT code, r²SCAN single point (7 atoms, 4×4×4 k-mesh): 6 s on 4 vCPUs (AMD EPYC).", "Our DFT code, HSE06 single point with band energies (7 atoms, 4×4×4 k-mesh, bands at 3 k-points): 27 s on 16 vCPUs (AMD EPYC).", "Our DFT code, r²SCAN single point with band energies (7 atoms, 5×5×5 k-mesh, bands at 4 k-points): 7 s on 4 vCPUs (AMD EPYC).", "Our DFT code, r²SCAN DFPT Γ-point phonons, permittivity and Born charges with their ground state (7 atoms, 4×4×4 k-mesh, further k-points of its own for the field's response): 15 s on 16 vCPUs (AMD EPYC).", "pydefect, finite-size charge corrections, 45 runs: 2 to 3 s each on 4 vCPUs (Intel Xeon), summing to 92 s.", "Its runs, timed or not, include those on the perfect crystal, and the semilocal search for the defect's structures."]}}